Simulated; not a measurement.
{"series": "the reactions of one O vacancy (at O188, a vacancy of O) in a stack of amorphous Al₂O₃ on ZnO(11-20), by the reagent", "what_changes": "the reagent", "about": "These values are gathered from the members' own records, and the series may have further members that aren't given here. A pair of members is compared in the methods that have both. The methods disagree on it if two put it in opposite orders, each by more than any stated margin, and it's otherwise too close to tell if one is within that margin. Signs are counted likewise. A percentage is null where the mean size is within the margin. Agreement between methods doesn't show that they're right.", "quantities": [{"quantity": "the barrier from the start, in eV", "methods_and_checks": ["Plane-wave PAW DFT, with waves that fade out about a cutoff of 510 eV and end at 561, the one k-point (¼, ¼, ¼) and 0.01 eV of Gaussian smearing. A learned potential proposed each route, and r²SCAN and HSE06 each relaxed its ends and its elastic band, unless a member's note says otherwise. The other hybrids are single points on HSE06's path, and the other functionals on r²SCAN's. Each member has its own lowest route, so the partner atoms can differ, as well as what the series changes. A route has a start and an end. Each is this route's own local minimum, with the reactants or the products side by side, and their lowest form can lie well under it. Against 10 measured activation energies of H₂'s reaction with dangling bonds and of the H's loss, with zero-point terms, HSE06 was 0.35 eV off on average (16% of their size). That missed our marks, but beat predicting no change between like cases. The others' mean misses were: HISS 0.36 eV (17%), r²SCAN 0.39 eV (18%). At the Si and Ge of a channel, its barriers counted from H₂ in the gas were on average 0.33 eV too low (21%), and its energies to free an H atom 0.48 eV too high (18%). Some of the measured barriers count from H₂ dissolved in the oxide, which could move that first error by 0.1 eV (6%) either way. Those are all in Si, SiGe, SiC or SiO₂, and no other material's, passivant's or step's energy was checked. On amorphous Al₂O₃ on ZnO(11-20): The disorder of so small a cell leaves a built-in field of about 0.7 V/nm in the film, in HSE06, which shifts its levels with depth."], "members": [{"member": "H that leaves", "note": "The step is H in the O vacancy → the vacancy + H on a nearby anion, in a cell of charge +1. The two paths differ in whether O120–Al152 changes, so some of the functionals' spread may come from that.", "HSE06": 2.65, "HISS": 2.94, "r²SCAN": 2.66}, {"member": "a proton that strips its H", "note": "The step is H in the O vacancy + H on a nearby anion → the vacancy + H₂, in a cell of charge +2. In r²SCAN another route's end, with the products placed otherwise, lies 0.12 eV under this one's, so the barrier from there is that much higher.", "HSE06": 0.81, "HISS": 0.88, "r²SCAN": 0.74}], "agreement": {"margin": 0.05, "all methods": {"on_each_member's_sign": {"agree": 2, "disagree": 0}, "on_each_pair's_order": {"agree": 1, "disagree": 0}}, "HISS against HSE06": {"on_each_member's_sign": {"agree": 2, "disagree": 0}, "on_each_pair's_order": {"agree": 1, "disagree": 0}, "mean_difference": 0.18, "mean_absolute_difference_as_percent_of_the_mean_size": 10.4, "mean_absolute_difference_in_changes_between_members_as_percent_of_their_mean_size": 12.0}, "r²SCAN against HSE06": {"on_each_member's_sign": {"agree": 2, "disagree": 0}, "on_each_pair's_order": {"agree": 1, "disagree": 0}, "mean_difference": -0.03, "mean_absolute_difference_as_percent_of_the_mean_size": 2.3, "mean_absolute_difference_in_changes_between_members_as_percent_of_their_mean_size": 4.3}}}, {"quantity": "the reverse barrier, in eV", "methods_and_checks": ["Plane-wave PAW DFT, with waves that fade out about a cutoff of 510 eV and end at 561, the one k-point (¼, ¼, ¼) and 0.01 eV of Gaussian smearing. A learned potential proposed each route, and r²SCAN and HSE06 each relaxed its ends and its elastic band, unless a member's note says otherwise. The other hybrids are single points on HSE06's path, and the other functionals on r²SCAN's. Each member has its own lowest route, so the partner atoms can differ, as well as what the series changes. A route has a start and an end. Each is this route's own local minimum, with the reactants or the products side by side, and their lowest form can lie well under it. Against 10 measured activation energies of H₂'s reaction with dangling bonds and of the H's loss, with zero-point terms, HSE06 was 0.35 eV off on average (16% of their size). That missed our marks, but beat predicting no change between like cases. The others' mean misses were: HISS 0.36 eV (17%), r²SCAN 0.39 eV (18%). At the Si and Ge of a channel, its barriers counted from H₂ in the gas were on average 0.33 eV too low (21%), and its energies to free an H atom 0.48 eV too high (18%). Some of the measured barriers count from H₂ dissolved in the oxide, which could move that first error by 0.1 eV (6%) either way. Those are all in Si, SiGe, SiC or SiO₂, and no other material's, passivant's or step's energy was checked. On amorphous Al₂O₃ on ZnO(11-20): The disorder of so small a cell leaves a built-in field of about 0.7 V/nm in the film, in HSE06, which shifts its levels with depth."], "members": [{"member": "H that leaves", "note": "The step is H in the O vacancy → the vacancy + H on a nearby anion, in a cell of charge +1. The two paths differ in whether O120–Al152 changes, so some of the functionals' spread may come from that.", "HSE06": 0.74, "HISS": 0.75, "r²SCAN": 0.62}, {"member": "a proton that strips its H", "note": "The step is H in the O vacancy + H on a nearby anion → the vacancy + H₂, in a cell of charge +2. In r²SCAN another route's end, with the products placed otherwise, lies 0.12 eV under this one's, so the barrier from there is that much higher.", "HSE06": 0.29, "HISS": 0.36, "r²SCAN": 0.29}], "agreement": {"margin": 0.05, "all methods": {"on_each_member's_sign": {"agree": 2, "disagree": 0}, "on_each_pair's_order": {"agree": 1, "disagree": 0}}, "HISS against HSE06": {"on_each_member's_sign": {"agree": 2, "disagree": 0}, "on_each_pair's_order": {"agree": 1, "disagree": 0}, "mean_difference": 0.04, "mean_absolute_difference_as_percent_of_the_mean_size": 7.8, "mean_absolute_difference_in_changes_between_members_as_percent_of_their_mean_size": 13.3}, "r²SCAN against HSE06": {"on_each_member's_sign": {"agree": 2, "disagree": 0}, "on_each_pair's_order": {"agree": 1, "disagree": 0}, "mean_difference": -0.06, "mean_absolute_difference_as_percent_of_the_mean_size": 11.7, "mean_absolute_difference_in_changes_between_members_as_percent_of_their_mean_size": 26.7}}}, {"quantity": "the reaction energy, in eV", "methods_and_checks": ["Plane-wave PAW DFT, with waves that fade out about a cutoff of 510 eV and end at 561, the one k-point (¼, ¼, ¼) and 0.01 eV of Gaussian smearing. A learned potential proposed each route, and r²SCAN and HSE06 each relaxed its ends and its elastic band, unless a member's note says otherwise. The other hybrids are single points on HSE06's path, and the other functionals on r²SCAN's. Each member has its own lowest route, so the partner atoms can differ, as well as what the series changes. A route has a start and an end. Each is this route's own local minimum, with the reactants or the products side by side, and their lowest form can lie well under it. Against 10 measured activation energies of H₂'s reaction with dangling bonds and of the H's loss, with zero-point terms, HSE06 was 0.35 eV off on average (16% of their size). That missed our marks, but beat predicting no change between like cases. The others' mean misses were: HISS 0.36 eV (17%), r²SCAN 0.39 eV (18%). At the Si and Ge of a channel, its barriers counted from H₂ in the gas were on average 0.33 eV too low (21%), and its energies to free an H atom 0.48 eV too high (18%). Some of the measured barriers count from H₂ dissolved in the oxide, which could move that first error by 0.1 eV (6%) either way. Those are all in Si, SiGe, SiC or SiO₂, and no other material's, passivant's or step's energy was checked. On amorphous Al₂O₃ on ZnO(11-20): The disorder of so small a cell leaves a built-in field of about 0.7 V/nm in the film, in HSE06, which shifts its levels with depth."], "members": [{"member": "H that leaves", "note": "The step is H in the O vacancy → the vacancy + H on a nearby anion, in a cell of charge +1. The two paths differ in whether O120–Al152 changes, so some of the functionals' spread may come from that.", "HSE06": 1.91, "HISS": 2.19, "r²SCAN": 2.04}, {"member": "a proton that strips its H", "note": "The step is H in the O vacancy + H on a nearby anion → the vacancy + H₂, in a cell of charge +2. In r²SCAN another route's end, with the products placed otherwise, lies 0.12 eV under this one's, so the barrier from there is that much higher.", "HSE06": 0.51, "HISS": 0.52, "r²SCAN": 0.45}], "agreement": {"margin": 0.05, "all methods": {"on_each_member's_sign": {"agree": 2, "disagree": 0}, "on_each_pair's_order": {"agree": 1, "disagree": 0}}, "HISS against HSE06": {"on_each_member's_sign": {"agree": 2, "disagree": 0}, "on_each_pair's_order": {"agree": 1, "disagree": 0}, "mean_difference": 0.145, "mean_absolute_difference_as_percent_of_the_mean_size": 12.0, "mean_absolute_difference_in_changes_between_members_as_percent_of_their_mean_size": 19.3}, "r²SCAN against HSE06": {"on_each_member's_sign": {"agree": 2, "disagree": 0}, "on_each_pair's_order": {"agree": 1, "disagree": 0}, "mean_difference": 0.035, "mean_absolute_difference_as_percent_of_the_mean_size": 7.9, "mean_absolute_difference_in_changes_between_members_as_percent_of_their_mean_size": 13.6}}}]}